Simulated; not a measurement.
{"formula": "GeSi3O8", "space_group": "P3_221", "property": "effective masses", "method": {"name": "r²SCAN without spin–orbit coupling or phonons, as the bare bands' conductivity masses, averaged over each edge's carriers at 300 K", "program": "The DFT code and BoltzTraP2 26.3.1", "known_error": "We have no test on bands as narrow as its holes', whose masses depend strongly on the functional, and whose real carriers often hop as small polarons, while in our tests the electrons' masses of 12 semiconductors were 8% off HSE06's."}, "notes": ["A carrier's mass is the harmonic mean over directions.", "The distance to the next band is the least at one k-point, among the states within 0.1 eV of the edge.", "The remaining notes are on the crystal's structure and ground state.", "The gap in r²SCAN is typically 20 to 30% too narrow, by our tests."], "structure": {"cell": {"a": 9.877, "c": 5.465}, "sites": [["Ge", "3a", 0.2359, 0, "2/3"], ["Si", "3a", 0.7296, 0, "2/3"], ["Si", "6c", 0.232, 0.5026, 0.6811], ["O", "6c", 0.0582, 0.8527, 0.5585], ["O", "6c", 0.0658, 0.3701, 0.5717], ["O", "6c", 0.1408, 0.7072, 0.2306], ["O", "6c", 0.2095, 0.6407, 0.7957]], "relaxed_in": "r²SCAN", "starting_structure": "an ordered model of a disordered alloy, made by putting other elements into a structure from the Materials Project or the Crystallography Open Database and relaxing it with the learned potential PET-OMat"}, "values": {"electron_mass_mₑ": 0.56, "electron_masses_by_direction_mₑ": {"in the ab plane": 0.57, "along c": 0.54}, "electron_density_of_states_mass_mₑ": 0.55, "effective_density_of_conduction_states_at_300_K_per_cm3": 1e+19, "conduction_bottom_at": "Γ", "distance_to_the_next_conduction_band_eV": 1.33, "hole_mass_mₑ": 12, "hole_masses_by_direction_mₑ": {"in the ab plane": 28, "along c": 5.3}, "hole_density_of_states_mass_mₑ": 12, "effective_density_of_valence_states_at_300_K_per_cm3": 9.8e+20, "valence_top_at": "K", "distance_to_the_next_valence_band_eV": 0.0}, "ground_state": {"method": "r²SCAN", "program": "dft", "energy_above_hull_meV_per_atom": 22, "magnetic_order": "none"}, "run_times": {"this_property": ["r²SCAN single point with band energies, 5 runs (36 atoms, 36 k-points): from 17 s (bands at 24 k-points) to 2.6 min (bands at 320 k-points) on 16 vCPUs, summing to 6.0 min.", "BoltzTraP2, band interpolation and Boltzmann transport (36 atoms, 10 bands, 168 irreducible k-points): 6 s on 4 vCPUs (AMD EPYC).", "Together these used 97 vCPU-minutes."]}}